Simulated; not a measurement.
{"formula": "VB2", "space_group": "P6/mmm", "property": "the formation energy and the cohesive energy", "method": {"name": "the RPA on formation and cohesion, starting from the crystal as relaxed in r²SCAN", "program": "VASP 6.6.1", "as_run": ["VASP calculated the energy by the RPA, with exact exchange, on r²SCAN's orbitals, for the structure that r²SCAN relaxed, and moved no atom."], "by_quantity": ["formation energy: RPA"], "in_general": "Exact exchange plus correlation in the random-phase approximation (RPA), on r²SCAN's orbitals, for the relaxed crystal, its elements and most free atoms, without vibrations. It takes metals and magnets. In our tests it missed 41 measured formation enthalpies by 0.05 eV per atom on average, and r²SCAN by 0.07. Twelve light insulators' cohesive energies were 0.1 to 0.4 eV per atom below the measurements in Goldzak et al. (2022). VASP gives the exchange and correlation energies. In a second check, our DFT code repeats them for the crystal and most elements, but no free atom. Our own scripts combine and extrapolate runs with several cutoffs, k-meshes, boxes and frozen cores.", "caveats": ["The error is judged from the changes with the k-mesh and from tests against a second program. It leaves out the RPA's own error.", "The RPA's orbitals, r²SCAN's and not PBEsol's, were chosen here partly because they matched measured energies and volumes slightly better, in tests that may have included this crystal."]}, "notes": ["VASP calculated the energy by the RPA, with exact exchange, on r²SCAN's orbitals, for the structure that r²SCAN relaxed, and moved no atom.", "The error is judged from the changes with the k-mesh and from tests against a second program. It leaves out the RPA's own error. Between two forms of one formula the elements cancel, which usually leaves an error of 0.01 to 0.025 eV per atom. The calculations went as far as 150 k-points for VB₂."], "values": {"formation_energy_by_the_RPA_in_eV_per_atom": -0.72, "cohesive_energy_by_the_RPA_in_eV_per_atom": null}, "structure": {"cell": {"a": 2.986, "c": 3.013}, "sites": [["V", "1a", 0, 0, 0], ["B", "2d", "1/3", "2/3", 0.5]], "relaxed_in": "r²SCAN", "starting_structure": "a measured one from the Crystallography Open Database"}, "notes_on_the_results": {"notes": ["Formation energy by the RPA: −0.72 ± 0.03 eV per atom, from bcc V (space group Im-3m) and α-rhombohedral B (space group R-3m), whose energies were found beforehand. Solid V and B are as r²SCAN+rVV10 relaxed them.", "r²SCAN itself gives a formation energy of −0.774 eV per atom.", "There is no cohesive energy by the RPA, since this set-up has no energy for a free atom of V. r²SCAN itself gives a cohesive energy of 6.46 eV per atom."], "on_the_method": {"uncertainty_of_the_calculation": {"formation energy": "0.03 eV per atom"}}}, "run_times": {"this_calculation": ["Choice of k-meshes: 1 s on 4 vCPUs (AMD EPYC).", "VASP, r²SCAN ground state (3 atoms, 24×24×24 k-mesh): 86 s on 16 vCPUs (AMD EPYC).", "VASP, RPA@r²SCAN total energy with its ground state (3 atoms, 3×3×3 k-mesh, 460 eV cutoff, all bands, 307 eV response cutoff): 52 s on 16 vCPUs (Intel Xeon).", "VASP, RPA@r²SCAN total energy at reduced cutoffs with its ground state, 3 runs (3 atoms, 380 eV cutoff, bands to 220 eV, 150 eV response cutoff): from 28 s (3×3×3 k-mesh) to 87 s (150 k-points) on 16 vCPUs, summing to 2.7 min.", "Together these used 80 vCPU-minutes."]}}